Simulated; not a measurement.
{"film": "amorphous In–Ga–Zn oxide (In:Ga:Zn = 5:1:6)", "defect": "one added O", "series": "Added O atoms in amorphous In–Ga–Zn oxide (In:Ga:Zn = 5:1:6), from site to site", "method": "Plane-wave PAW DFT in our DFT code, at the one k-point (¼, ¼, ¼) and at the film's own fixed lattice. r²SCAN found the structures, with the middle of a smooth cutoff at 330 eV in the searches and then at 540 eV. HSE06, DD-PBE0 and HISS are single points at those structures, at 510 eV. DD-PBE0 has 1/ε∞ = 0.256 of exact exchange, by the film's calculated ε∞, and HISS is a double range-separated hybrid. An even number of electrons was relaxed without spin, and then tested for a lower magnetic state in r²SCAN, but in the hybrids only at a peroxide's saddles with a narrow gap. \"HSE06, relaxed\" is no single point, but has each structure converged again in HSE06. At each charge DFT relaxed starting structures about the site. Where a first round of those gave a form of the wanted sort, with an even number of electrons, a learned potential proposed more. The lowest form of that sort was taken, which needn't be the lowest in the cell. Where hops were searched, it then settled, step by step, into any lower minimum that it reaches with its charge kept, either over less than 0.2 eV or, if that minimum is no hop away, by a way no higher than its lowest hop. The film wasn't annealed about it. At −2 the added O is an oxide ion like the rest, and is taken to be the one that is left over when all O are matched to the perfect film's sites by the least movement. At 0 two O are bonded, as a peroxide. The first starts lay within about 3.5 Å of the chosen O, and were followed wherever they relaxed to. The charge −1, which has one hole within 4.2 Å of the added O, was searched from their forms. A single hole counts as trapped if two atoms have at least 0.45 of its spin in r²SCAN, by Hirshfeld's moments. r²SCAN tends to spread a hole, and to distort the film too little about it. It may find none where a hybrid would, and the hybrids' single points may bind one too weakly. That, or a missed form, would make the correlation energy U too low. So a hole was also relaxed in HSE06 directly, with the metals pushed back from one O near the defect, and the spin set there. It began from r²SCAN's lowest minimum, or from the form with no hole, and r²SCAN's starts may include its result. In \"HSE06, relaxed\", levels and comparisons between sites take the lower of the two forms, unless that hole went over 4.2 Å away. Where it's over 0.1 eV the lower, those comparisons leave out the other methods' values that involve this charge, as a film's means always do. They leave out those values in every method where HSE06's hole didn't stay at the defect, and r²SCAN's lies over 0.2 eV above one that spread or went elsewhere. A formation energy has the Fermi level at the same method's conduction edge, counts O from ½O₂ at rest, and has Kumagai and Oba's correction for a charge's images. A level (q/q′) is the Fermi level at which those charges' lowest forms tie. Unless they say otherwise, levels are counted from the same method's conduction edge in the perfect cell, with its atoms at rest, so a positive one is in the band. The valence edge is that cell's highest filled level, and a level under it means that the holes would rather be in the band. Two charges' forms may lie at different places, and what is calculated from both then includes the energy of that move. The edges are from a 2×2×2 mesh through Γ. Electrons that spread over more than a quarter of the atoms are the band's, and give no value. Atoms' charges and spins, lengths and harmonic wavenumbers are r²SCAN's, the last with all but the defect's own atoms held. A free energy adds the ideal gases, those atoms' modes and an O₂'s spin states, less the chosen O's three modes for each O of the film that those atoms include or replace, and no other change in the film's vibrations or edges. To see whether the glass itself had relaxed, each of r²SCAN's forms was undone and relaxed, which can miss a gain. A form one hop away wasn't, and may include one. It's the end of a hop that was recorded, and others may end lower. In, Ga and Zn count as bonded to O, F or N within 2.65, 2.35 and 2.5 Å, and to Cl within 0.35 more. Two anions are bonded within 2.1 Å, or 2.3 with Cl. A metal's count of O leaves out an added O₂. Its bond to O is broken or made if it passes that length by 0.15 Å on both sides. Coordinates are in Å from the middle of the defect's anions, or from the O that has most of a lone hole, as are a form's distances to the chosen site and to other forms. The film's change leaves out any atom that is added or taken out, with its bonds.", "film's_making": "The film is modelled by 7 cubic, periodic and stoichiometric cells of 162 atoms, with no surface and no hydrogen of their own. A learned potential cooled each from a melt, at 10 K/ps from 1,900 to 700 K, at no pressure. 1 more of this film's cells was dropped for beginning to crystallise. r²SCAN relaxed the cells to zero pressure, though a cube keeps a shear stress of about 1 GPa, and aged them: it put a vacancy (neutral, and +2) or a proton at each O, or a hydride beside each metal atom, relaxed, undid that and relaxed again, and kept any form that was over 0.04 eV lower with no O–O or metal–metal bond. A wider search can still find lower ones. A sputtered or ALD film isn't made so, and its structure may differ.", "known_errors": "At 30 sites of ten such defects in three compositions, r²SCAN's search was repeated with up to twice the starts and other random shakes. Of their 55 forms, 51 kept their energy within 0.05 eV. The other four differed by 0.3 to 0.5 eV (20 to 35% of r²SCAN's mean gap), two each way, so a search can miss a lower form. In cells four times as large, relaxed again in r²SCAN at the lower cutoff and with no new search, 55 formation energies moved by 0.13 eV, and 39 levels by 0.12 (root mean squares; both about 9% of that gap). Those of charged added O, of two holes and of two trapped electrons moved by up to 0.5. At the same structures, 16 r²SCAN levels differed in VASP by 0.04 eV, and 47 formation energies by 0.08 (root mean squares; 3 and 6% of that gap). From each method's conduction edge, 27 two-electron levels of added O, and of N, F or Cl in an O's place, lay on average 0.60 eV higher in r²SCAN than in the RPA with G₀W₀'s edge, and 0.42 higher in HSE06 (20 and 14% of G₀W₀'s gap). DD-PBE0's and HISS's differed from the RPA's by 2 and 4% of it (root mean squares).", "lab_check": "No energy or level of this defect in an amorphous film was compared with a measurement, so those and their trends with composition are unchecked. We found no sound measured energy of a peroxide of In, Ga or Zn. In crystals, the enthalpies of making Li₂O₂, SrO₂ and BaO₂ from their metals' oxides and O₂ were compared with measured ones, at 298 K and with r²SCAN's harmonic modes. HSE06's were too high by 0.29 eV for each added O (a root mean square; 49% of their size), which misses our bar of 0.2 eV, DD-PBE0's by 49%, HISS's by 41% and r²SCAN's by 27%. HSE06's changes between metals were off by 17% of the measured changes, within our bar of 50%. HSE06's gap of amorphous InGaZnO₄ is 21% under measured ones, and DD-PBE0's and HISS's are 8 to 9% over.", "cell": {"atoms": "In30 Ga6 Zn36 O90", "side_Å": 12.76, "film's_density_g/cm³": 6.14}, "site": "cell 2, site 145, an O that was chosen at random, apart from its cell's others", "cell's_gap_eV": {"r²SCAN": 1.1, "HSE06": 2.17, "DD-PBE0": 2.92, "HISS": 3.07, "HSE06, relaxed": 2.24}, "calculated_static_permittivity_in_the_correction": 13.6, "charges": [{"charge": "0", "starting_structures": "45", "it_is": "a peroxide ion", "bonds": ["O–O at 1.483 Å"], "its_anions": [{"atom": "O", "its_metals_(and_how_many_O_each_has)": "In at 2.24 Å (6 O), In at 2.31 Å (6 O), Zn at 2.42 Å (5 O)", "Bader_charge_e": -0.69}, {"atom": "O", "its_metals_(and_how_many_O_each_has)": "In at 2.20 Å (6 O), In at 2.31 Å (6 O), In at 2.35 Å (5 O)", "Bader_charge_e": -0.74}], "from_the_chosen_site_Å": 0.6, "film's_change": {"furthest_move": "O by 0.28 Å"}, "atoms_within_3.5_Å_xyz": "O 0.61 -0.42 -0.01; O -0.61 0.42 0.01; In -0.38 1.21 2.05; In 1.47 -0.27 -2.07; In -2.17 -0.67 -1.30; In 0.06 -2.38 1.09; O -0.51 -0.90 -2.53; In -0.92 2.41 -1.22; Zn 2.70 0.19 1.04; O -0.39 -0.90 2.74; O -1.84 -2.25 0.17; O 1.66 1.71 1.78; O 0.88 1.93 -2.35; O -0.76 3.03 0.79; O 2.06 -1.89 1.75; O 3.29 0.16 -0.88; O -2.48 1.36 -2.03", "its_own_atoms'_wavenumbers_cm⁻¹": [872, 453, 410, 335, 290, 243], "formation_energy_eV": {"r²SCAN": 0.08, "HSE06": 0.22, "DD-PBE0": 0.21, "HISS": 0.06, "HSE06, relaxed": 0.23}, "to_add_for_a_free_energy_eV": {"against": "0.2 bar of O₂"}}, {"charge": "−1", "starting_structures": "9", "its_anions": [{"atom": "O", "its_metals_(and_how_many_O_each_has)": "Zn at 1.88 Å (4 O), Zn at 1.96 Å (4 O), Zn at 1.97 Å (5 O), In at 2.43 Å (5 O)", "Bader_charge_e": -1.22, "spin": 0.11}], "atoms_with_at_least_0.1_of_the_hole's_spin": [{"atom": "O", "its_metals_(and_how_many_O_each_has)": "Zn at 1.95 Å (4 O), In at 2.24 Å (6 O), In at 2.26 Å (6 O)", "Bader_charge_e": -1.03, "spin": 0.48, "is_the_defect's_own_atom": false}, {"atom": "O", "its_metals_(and_how_many_O_each_has)": "Zn at 1.95 Å (4 O), In at 2.17 Å (6 O), In at 2.17 Å (5 O)", "Bader_charge_e": -1.21, "spin": 0.13, "from_the_first_Å": 2.67, "is_the_defect's_own_atom": false}, {"atom": "O", "its_metals_(and_how_many_O_each_has)": "Zn at 1.88 Å (4 O), Zn at 1.96 Å (4 O), Zn at 1.97 Å (5 O), In at 2.43 Å (5 O)", "Bader_charge_e": -1.22, "spin": 0.11, "from_the_first_Å": 2.96, "is_the_defect's_own_atom": true}], "from_the_chosen_site_Å": 5.14, "film's_change": {"furthest_move": "O by 1.50 Å", "move_over_0.5_Å": "3 O, 2 Zn and 1 In", "bonds_broken": "5 Zn–O", "bonds_made": "1 In–O, 1 Ga–O and 2 Zn–O"}, "atoms_within_3.5_Å_xyz": "O 0.00 0.00 0.00; Zn 1.85 -0.33 -0.13; Zn -0.96 -1.70 -0.18; Zn -0.36 1.59 -1.10; In -0.56 0.77 2.24; O -1.17 2.21 0.84; O -2.47 -0.78 0.68; O 2.04 1.89 0.25; O 0.13 -2.77 1.03; O 2.05 -0.90 -2.06; O 0.81 -0.58 2.91; O -0.29 0.93 -3.03; Zn 0.29 -0.94 -3.04; O -0.84 -2.30 -2.08; In -2.98 1.25 0.21; O 2.99 -1.43 0.93", "formation_energy_eV": {"r²SCAN": -0.2, "HSE06": 0.24, "DD-PBE0": -0.09, "HISS": -0.18, "HSE06, relaxed": 0.05}, "of_which_the_images'_correction_in_r²SCAN_eV": 0.07, "the_hole_as_it_relaxed_in_HSE06_directly,_with_that_method's_lengths_and_spins": {"its_anions": [{"atom": "O", "its_metals_(and_how_many_O_each_has)": "Zn at 1.87 Å (4 O), Zn at 1.94 Å (5 O), Zn at 1.95 Å (4 O), In at 2.47 Å (5 O)"}], "atoms_with_at_least_0.1_of_the_hole's_spin": [{"atom": "O", "its_metals_(and_how_many_O_each_has)": "Zn at 2.03 Å (4 O), In at 2.33 Å (6 O), In at 2.37 Å (6 O)", "spin": 0.85, "is_the_defect's_own_atom": false}], "from_the_chosen_site_Å": 5.15, "from_the_other_charges'_forms_Å": {"0": 5.0, "−2": 0.0}, "film's_change": {"furthest_move": "O by 1.55 Å", "move_over_0.5_Å": "3 O, 2 Zn and 1 In", "bonds_broken": "5 Zn–O", "bonds_made": "1 In–O, 1 Ga–O and 2 Zn–O"}, "formation_energy_eV": {"HSE06, relaxed": 0.05}}}, {"charge": "−2", "starting_structures": "48", "it_is": "an oxide ion", "its_anions": [{"atom": "O", "its_metals_(and_how_many_O_each_has)": "Zn at 1.87 Å (4 O), Zn at 1.94 Å (5 O), Zn at 1.99 Å (4 O), In at 2.40 Å (5 O)", "Bader_charge_e": -1.27}], "from_the_chosen_site_Å": 5.15, "film's_change": {"furthest_move": "O by 1.51 Å", "move_over_0.5_Å": "4 O, 2 Zn and 2 In", "bonds_broken": "4 Zn–O", "bonds_made": "1 In–O, 1 Ga–O and 2 Zn–O"}, "atoms_within_3.5_Å_xyz": "O 0.00 0.00 0.00; Zn 1.82 -0.39 -0.08; Zn -0.34 1.55 -1.12; Zn -0.89 -1.78 -0.13; In -0.56 0.73 2.21; O -2.42 -0.80 0.72; O -1.17 2.25 0.88; O 2.08 1.85 0.30; O 2.05 -0.96 -2.02; O 0.76 -0.68 2.89; O -0.28 0.88 -3.03; In -2.93 1.23 0.23; O 0.17 -3.04 0.94; Zn 0.30 -0.99 -3.03; O -0.83 -2.35 -2.07; O 3.02 -1.44 0.97", "its_own_atoms'_wavenumbers_cm⁻¹": [571, 511, 302], "formation_energy_eV": {"r²SCAN": -0.97, "HSE06": -0.98, "DD-PBE0": -1.64, "HISS": -1.77, "HSE06, relaxed": -1.06}, "of_which_the_images'_correction_in_r²SCAN_eV": 0.32, "to_add_for_a_free_energy_eV": {"against": "0.2 bar of O₂"}}], "between_the_charges'_forms_in_r²SCAN_Å": {"0 and −1": 5.0, "0 and −2": 5.0, "−1 and −2": 0.1}, "levels_from_the_conduction_edge_eV": {"(0/−2)": {"r²SCAN": -0.53, "HSE06": -0.6, "DD-PBE0": -0.92, "HISS": -0.92, "HSE06, relaxed": -0.65}, "(0/−1)": {"r²SCAN": -0.29, "HSE06": 0.01, "DD-PBE0": -0.3, "HISS": -0.24, "HSE06, relaxed": -0.18}, "(−1/−2)": {"r²SCAN": -0.77, "HSE06": -1.21, "DD-PBE0": -1.55, "HISS": -1.59, "HSE06, relaxed": -1.11}}, "those_levels_over_the_valence_edge_eV": {"(0/−2)": {"r²SCAN": 0.57, "HSE06": 1.57, "DD-PBE0": 2.0, "HISS": 2.16, "HSE06, relaxed": 1.59}, "(0/−1)": {"r²SCAN": 0.81, "HSE06": 2.19, "DD-PBE0": 2.62, "HISS": 2.83, "HSE06, relaxed": 2.06}, "(−1/−2)": {"r²SCAN": 0.33, "HSE06": 0.96, "DD-PBE0": 1.37, "HISS": 1.48, "HSE06, relaxed": 1.13}}, "correlation_energy_U,_the_second_electron's_level_less_the_first's_eV": {"r²SCAN": -0.48, "HSE06": -1.23, "DD-PBE0": -1.25, "HISS": -1.35, "HSE06, relaxed": -0.93}, "stablest_of_these_charges_at_the_conduction_edge,_before_any_hop": {"r²SCAN": "−2", "HSE06": "−2", "DD-PBE0": "−2", "HISS": "−2", "HSE06, relaxed": "−2"}, "those_methods_agree_on_it": true, "note_on_the_runs": "A run of rough relaxations has up to four, with the time of all and the steps of the longest.", "run_times": ["rough r²SCAN relaxations of a search, in our DFT code, 39 runs (162 to 163 atoms): 92 to 1,944 s each on 4 vCPUs (AMD EPYC, Intel Xeon).", "relaxations with a learned potential, and not DFT, 2 runs (163 atoms): 6 to 7 s each on one shared H100.", "r²SCAN relaxation and single point, in our DFT code, 6 runs (162 to 163 atoms): 150 to 1,770 s each on 8 vCPUs (AMD EPYC, Intel Xeon).", "single points in HSE06, DD-PBE0, HISS, with the search for lower states, in our DFT code, 3 runs (163 atoms): 59 to 123 s each on one H100.", "HSE06 relaxation and single point, in our DFT code, 4 runs (163 atoms): 27 to 73 s each on one H100.", "r²SCAN force constants by finite differences, in our DFT code, 3 runs (162 to 163 atoms): 210 to 1,281 s each on 8 vCPUs (AMD EPYC, Intel Xeon).", "the molecule O₂ in each method, in our DFT code (2 atoms): 66 s on one H200.", "rough r²SCAN relaxations of a search, in our DFT code (162 atoms): 50 s on 8 vCPUs (AMD EPYC).", "single points in HSE06, DD-PBE0, HISS, with the search for lower states, in our DFT code (162 atoms): 48 s on one H200.", "HSE06 relaxation and single point, in our DFT code (162 atoms): 25 s on one H200.", "single points in r²SCAN, HSE06, DD-PBE0, HISS, with the search for lower states, in our DFT code (162 atoms): 124 s on one H200.", "single points in HSE06, with the search for lower states, in our DFT code (162 atoms): 35 s on one H200."]}